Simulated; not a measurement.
{"formula": "Sr3ZnTa2O9", "space_group": "P-3m1", "property": "large polarons", "method": {"name": "r²SCAN, by Fröhlich's model and Feynman's solution of it, from the band masses, the Born charges and the vibrations at Γ", "program": "dft", "known_error": "In our tests on six simple semiconductors and halides, the electrons' coupling lay within 20% of the value that follows from measurements in five (listed by Devreese, arXiv:cond-mat/0004497) and was half of it in CuCl (whose measured phonon we took from memory), and holes, edges of d or f bands and compounds of Pb, Bi or Po weren't tested."}, "notes": ["The values leave out spin–orbit coupling.", "The remaining notes are on the crystal's structure and ground state.", "In a wide-gap oxide of Ti, V, Nb, Ta, Mo or W, the gap in r²SCAN is typically 0 to 15% below the measured edge of absorption, by our tests.", "With spin–orbit coupling a gap in r²SCAN is usually too narrow, so it needn't be nearer the real one than the gap without."], "structure": {"cell": {"a": 5.667, "c": 6.979}, "sites": [["Sr", "1a", 0, 0, 0], ["Sr", "2d", "1/3", "2/3", 0.3399], ["Zn", "1b", 0, 0, 0.5], ["Ta", "2d", "1/3", "2/3", 0.8228], ["O", "3e", 0.5, 0, 0], ["O", "6i", 0.1699, 0.8301, 0.6738]], "relaxed_in": "r²SCAN", "starting_structure": "a calculated one from the Materials Project"}, "values": {"electron_frohlich_coupling": null, "electron_polaron_binding_meV": null, "electron_polaron_mass_m_e": null, "hole_frohlich_coupling": null, "hole_polaron_binding_meV": null, "hole_polaron_mass_m_e": null, "mean_longitudinal_polar_phonon_meV": null}, "ground_state": {"method": "r²SCAN", "program": "dft", "energy_above_hull_meV_per_atom": 0, "magnetic_order": "none"}, "notes_on_the_results": {"notes": ["A vibration at Γ is imaginary, at 70i cm⁻¹, so the crystal would distort. That vibration's kinetic energy is 100% O. The model can't be solved with that vibration. ε∞, which doesn't depend on the vibrations, is 4.20."]}, "run_times": {"this_property": ["r²SCAN DFPT Γ-point phonons, permittivity and Born charges with their ground state (15 atoms, 4×4×4 k-mesh, 4×4×4 k-mesh for the density and further k-points of its own for the field's response): 27 s on 16 vCPUs (AMD EPYC).", "r²SCAN single point with band energies, 4 runs (15 atoms, 4×4×4 k-mesh): from 5 s (bands at 3 k-points) to 11 s (bands at 56 k-points) on 4 vCPUs (AMD EPYC), summing to 28 s.", "r²SCAN single point with band energies (15 atoms, 4×4×4 k-mesh, bands at 197 k-points): 10 s on 16 vCPUs (AMD EPYC).", "Together these used 12 vCPU-minutes."]}}